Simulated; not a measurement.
{"step": "CHNH2* → CHNH* + H*", "face": "NbSi₂(10-12)", "about": "Part of a network of reactions for the thermal atomic layer deposition of NbSi2 on itself. The slab was cut from the crystal at rev-vdW-DF2's lattice (a = 4.810, c = 6.607 Å), and is 7.6 Å thick, with its lowest 52% of atoms held and Si outermost. In rev-vdW-DF2 it had the lowest surface energy, by only 1 to 3%, of 24 endings of 6 low-index faces that aren't polar, each in its smallest cell, at chemical potentials midway between those of the film's equilibria with its two neighbouring solids. In rev-vdW-DF2's tests of this slab with Cl, CO and an adatom, a finer k-mesh than the energies' moved an energy of adsorption by up to 0.006 eV (0.5%), a wider cell (where the site was the same) by 0.01 eV (1.0%), and more held layers by 0.03 eV (2.5%), where the percentages are of those energies' mean size.", "method": "Plane-wave PAW DFT in our DFT code. rev-vdW-DF2 made the structures and vibrations, from starts that learned potentials proposed, and r²SCAN+rVV10, optB88-vdW and RPBE are single points on those structures. optB88-vdW is close kin to rev-vdW-DF2, so their agreement shows little, and RPBE has no dispersion, so it binds large fragments too weakly. A star marks what is adsorbed. Each fragment is alone in its cell on a clean face, where a film that grows is crowded and rough. Energies are electronic, with no zero-point energy unless they say so. The slab is Nb27Si60, with its lowest 45 atoms held, in a cell of 1.53 nm² by 22.5 Å, with a dipole correction. Its k-mesh is 2×2 shifted for structures and 3×3 shifted for energies, which are extrapolated from a Gaussian smearing of 0.2 eV. Each energy had a search for lower electronic states. rev-vdW-DF2's also tested for a magnet, and the other methods have spin only where it found one. Wavenumbers are with the slab held still, so by the reduced mass the stretch of a bond to one of its atoms is too low, by up to about half where that atom is much the lighter. Reactants and products are each at their lowest found, and apart, from runs that aren't among those timed here. Atoms count as bonded within 1.22 times the sum of their covalent radii plus 0.1 Å, and hollows of different stacking aren't told apart.", "search": "The learned potential PET-MAD began 18 scans and 40 guesses with the bonds half made, and refined the lowest, which it also tried at 24 other places. Another learned potential climbed from 32 copies of the lowest tops. DFT tried 4 of the lowest paths, and a lower one may exist. Moves between sites and conformers are taken to be faster than the step. One calculator jumped between all these structures, which is the likely cause of any warning on its trajectory's energy.", "known_errors": ["Against 15 barriers of small molecules on Ru, Rh, Ir and NiAl, derived from measurements (three are those of functionals that match molecular beams, one of them RPBE), the mean absolute error was 0.41 eV (46% of the mean size) in rev-vdW-DF2, 0.50 (55%) in r²SCAN+rVV10, 0.35 (39%) in optB88-vdW and 0.16 (18%) in RPBE. On average rev-vdW-DF2 put the 7 from the gas 0.56 eV (77%) too low, the 5 splittings on the surface 0.29 eV (31%) too low and the 3 recombinations 0.28 eV (22%) too high. In rev-vdW-DF2, 29 differences between them of over 0.2 eV (0.87 on average) were 58% off, and 86% had the right sign. So rev-vdW-DF2 missed our pass mark (0.2 eV and 25%, with differences under 50% off and 85% right in sign). RPBE met it. Trends between faces are barely tested. No measured case had a halogen, a precursor or a large ligand, or was on Mo or a silicide.", "A random 162 steps were searched again on PET-MAD alone, about three times as hard and from another seed. In rev-vdW-DF2 its top was over 0.1 eV lower (about 14% of a typical barrier) in 24, and that much higher in 11. Only 10 of the lower ones were converged saddles that lead to the products, and those were at most 0.5 eV lower.", "As a test of the program alone, VASP made r²SCAN+rVV10 single points on the same structures for 1099 steps of smaller fragments without spin. Its barriers differed from our DFT code's by a mean 0.004 eV (0.6% of their mean size), and by at most 0.03."], "outcome": "The top is a saddle that was converged on DFT's forces, with a negative curvature along its mode. DFT relaxations from its two sides gave the structures before and after it. Those could stop at 0.05 eV/Å, so either may be a shelf and no true minimum.", "top_above_the_reactants_eV": {"rev-vdW-DF2": 0.99, "r²SCAN+rVV10": 1.08, "optB88-vdW": 1.0, "RPBE": 1.03, "range": "0.09 eV, 9% of their mean size (0.09 eV without RPBE)"}, "reaction_energy_eV": {"rev-vdW-DF2": -0.37, "r²SCAN+rVV10": -0.38, "optB88-vdW": -0.33, "RPBE": -0.35, "range": "0.05 eV, 14% of their mean size (0.05 eV without RPBE)", "signs": "agree"}, "rates": {"about": "By transition-state theory, at kT/h over the highest in free energy of the top and the two sides, with no tunnelling, diffusion or count of equivalent paths. Where two fragments meet, a constant is per site, and is to be multiplied by both coverages. The adsorbate's atoms vibrate harmonically on a rigid slab, with imaginary modes and those under 50 cm⁻¹ raised to that, which understates the entropy of what is loosely bound.", "°C": [200, 300, 400], "forward": {"rev-vdW-DF2_zero_point_change_to_the_top_eV": -0.23, "rev-vdW-DF2_prefactor_over_the_top_at_300_°C_per_s": "8.6e+12", "log10_rate_constant_per_s": {"rev-vdW-DF2": [4.7, 6.2, 7.3], "r²SCAN+rVV10": [3.8, 5.5, 6.6], "optB88-vdW": [4.6, 6.1, 7.2], "RPBE": [4.3, 5.9, 7.0], "range": [0.9, 0.7, 0.7], "range_without_RPBE": [0.9, 0.7, 0.7]}}, "backward": {"rev-vdW-DF2_zero_point_change_to_the_top_eV": -0.11, "rev-vdW-DF2_prefactor_over_the_top_at_300_°C_per_s": "1.6e+13", "log10_rate_constant_per_s": {"rev-vdW-DF2": [-0.3, 2.2, 3.9], "r²SCAN+rVV10": [-1.3, 1.3, 3.2], "optB88-vdW": [0.0, 2.4, 4.1], "RPBE": [-0.4, 2.0, 3.8], "range": [1.3, 1.1, 0.9], "range_without_RPBE": [1.3, 1.1, 0.9]}}}, "in_rev-vdW-DF2": {"apart": {"CHNH2*": "C to 2 Nb and 1 Si; N to 1 Nb", "CHNH*": "C to 1 Nb and 1 Si; N to 1 Nb and 1 Si", "H*": "H to 1 Nb and 1 Si"}, "along_the_path": {"before": {"eV_against_the_top_on_the_structures_mesh": -0.99, "parting_N3–H5_Å": 1.03, "bonded": "C to 2 Nb and 1 Si; N to 1 Nb"}, "top": {"eV_against_the_top_on_the_structures_mesh": 0.0, "parting_N3–H5_Å": 1.58, "bonded": "C to 2 Nb and 1 Si; N to 1 Nb; H to 1 Si"}, "after": {"eV_against_the_top_on_the_structures_mesh": -0.81, "parting_N3–H5_Å": 3.01, "bonded": "C to 2 Nb and 1 Si; N to 1 Nb; H to 1 Nb and 1 Si"}}, "at_the_top": {"bonds_to_the_slab_Å": {"C1–Si(s)": [1.91], "C1–Nb(s)": [2.49, 2.61], "N3–Nb(s)": [2.13], "H5–Si(s)": [1.76]}, "own_bonds_Å": {"C1–H2": 1.1, "C1–N3": 1.42, "N3–H4": 1.02}, "bader_charge_e": -1.4, "bader_charges_e": {"C1": -0.61, "H2": 0.04, "N3": -1.07, "H4": 0.38, "H5": -0.14}, "work_function_eV": {"clean": 4.98, "with_it": 4.65}, "d_band_centre_of_the_bonded_atoms_when_clean_eV": 0.6, "largest_move_of_a_slab_atom_Å": 1.06, "wavenumbers_cm-1": "1201i 223 275 331 454 499 620 691 779 975 1077 1176 1254 2952 3373", "structure_Å": "C1 0.00 0.00 0.48; H2 -0.24 0.78 1.22; N3 1.21 -0.69 0.74; H4 1.66 -0.47 1.63; H5 1.44 -2.26 0.69; Nb(s) -1.05 1.29 -1.53; Nb(s) 1.94 0.17 -1.08; Si(s) -1.41 -1.13 -0.11; Si(s) 0.98 -3.80 -0.01"}}, "doubts": ["Some of these results are doubtful; see the notes after them."], "notes_on_the_results": {"doubts": ["CHNH2* moves an atom of the slab by 1.05 Å, so it doesn't simply lie on the face as that was cut.", "The top moves an atom of the slab by 1.06 Å, so it doesn't simply lie on the face as that was cut."]}, "run_times": ["a search for a fragment's poses with the learned potential PET-MAD (92 atoms): 124 s on 16 vCPUs (AMD EPYC).", "a search for a step's saddles with the learned potential PET-MAD (92 atoms): 995 s on 16 vCPUs (AMD EPYC).", "rev-vdW-DF2 search for a saddle and its ends in our DFT code, with the learned potential PET-MAD choosing the steps, 2 runs (92 atoms): 522 to 631 s each on 16 vCPUs (AMD EPYC, Intel Xeon).", "rev-vdW-DF2 relaxation of a slab in our DFT code (87 atoms): 33 s on 16 vCPUs (AMD EPYC).", "rev-vdW-DF2 single point on a slab in our DFT code, with a search for lower electronic states, 3 runs (87 to 92 atoms): 16 to 774 s each on 16 vCPUs (AMD EPYC, Intel Xeon).", "r²SCAN+rVV10 single point on a slab in our DFT code, with a search for lower electronic states, 2 runs (87 to 92 atoms): 126 to 216 s each on 16 vCPUs (AMD EPYC, Intel Xeon).", "optB88-vdW single point on a slab in our DFT code, with a search for lower electronic states, 2 runs (87 to 92 atoms): 36 to 64 s each on 16 vCPUs (AMD EPYC, Intel Xeon).", "RPBE single point on a slab in our DFT code, with a search for lower electronic states, 2 runs (87 to 92 atoms): 31 to 35 s each on 16 vCPUs (AMD EPYC).", "searches for saddles and their ends with a learned potential, and not DFT (92 atoms): 6 s on one shared H100.", "rev-vdW-DF2 force constants of an adsorbate by finite differences in our DFT code (92 atoms): 595 s on 16 vCPUs (AMD EPYC)."]}